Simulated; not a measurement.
{"formula": "LaPdSb", "space_group": "F-43m", "property": "Mössbauer parameters", "of": {"nucleus": "121Sb"}, "method": {"name": "r²SCAN+rVV10", "program": "dft", "known_error": "In our tests its isomer shifts missed 16 measured ones by 0.5 mm/s on average, and its quadrupole couplings missed 83 measured ones of various elements, three of them Sb's, by 10% in the median."}, "notes": ["The parameters are for atoms at rest. Velocities are for the γ ray of 37.13 keV.", "The isomer shift is against InSb, from the density at the nucleus by a straight line that is fitted to the measured shifts of 16 sites. In our tests that line put InSb itself at +0.47 mm/s, and not at zero. How well it ranks similar crystals hasn't been tested.", "The values leave out spin–orbit coupling.", "The remaining notes are on the crystal's structure and ground state.", "Without spin–orbit coupling, a narrow gap in r²SCAN+rVV10 of a compound of Sb, Te, Hg or Tl can be too wide as well as too narrow."], "caution": "The crystal's structure or ground state is in some doubt; see the notes after the results.", "structure": {"cell": {"a": 6.798}, "sites": [["La", "4a", 0, 0, 0], ["Pd", "4c", 0.25, 0.25, 0.25], ["Sb", "4b", 0.5, 0.5, 0.5]], "relaxed_in": "r²SCAN+rVV10", "starting_structure": "a calculated one from the Alexandria database"}, "values": {"sites": {"Sb": {"isomer_shift_mm_per_s": 1.09, "quadrupole_coupling_mm_per_s": 0}}}, "ground_state": {"method": "r²SCAN+rVV10", "program": "dft", "energy_above_hull_meV_per_atom": 32, "magnetic_order": "none"}, "notes_on_the_results": {"notes": ["By Löwdin's projections, Sb's valence shell holds 1.55 s and 3.75 p electrons. These counts move charge from anions to cations, so they compare only between sites with like neighbours, and to about 0.03 electron. In a few test crystals an s electron was worth about −19 mm/s of shift, and a p electron +1.", "The remaining notes are on the crystal's structure and ground state.", "The crystal lies 32 meV per atom above another structure of this formula, one from the Materials Project in space group P6_3/mmc."]}, "run_times": {"this_property": ["r²SCAN+rVV10 single point with electric field gradients (3 atoms, 8×8×8 k-mesh): 7 s on 4 vCPUs (AMD EPYC).", "r²SCAN+rVV10 single point (3 atoms, 8×8×8 k-mesh): 6 s on 4 vCPUs (AMD EPYC).", "Together these used 52 vCPU-seconds."]}}